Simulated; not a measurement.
{"formula": "Y8IrIn2", "space_group": "C2/m", "property": "optical response and colour of a metal", "method": {"name": "r²SCAN", "program": "dft", "known_error": "In our tests on 21 metals, its reflectance near 633 nm missed the measured one by 4 percentage points in the median, but by 19 to 28 in copper, TiN and AuAl₂, and in an earlier test by 38 in VN."}, "notes": ["The spectrum is that of independent particles, without local fields or spin–orbit coupling. The free electrons' damping isn't calculated, but taken as 0.1 eV. The transitions between bands are smeared by 0.1 eV, and their lifetimes, which would smooth peaks and dips, are left out.", "A reflectance is a flat surface's at normal incidence, and the colour is that of its mirror reflection in daylight. They and ε are means over polarisations. The film is free-standing and has that mean ε, and the sunlight is AM1.5G. The sphere is far smaller than the wavelength, and a value for a range is a mean over photon energy.", "The lowest plasmon is taken as the first energy at which ε₁ rises through zero with an ε₂ under 2, or under 5 if that zero is sharp. The strongest peak of energy loss can lie far higher. Over 8 eV ε₁ often grazes zero, so the plasmon can be many eV wide, and another zero could have counted. Its energy hasn't been tested against measurement."], "values": {"unscreened_plasma_energy_of_free_electrons_eV": 1.69, "least_unscreened_plasma_energy_over_polarisations_eV": 1.59, "polarisation_of_plasmon_and_onset": "in the direction in which the crystal conducts best", "lowest_plasmon_eV": 12.45, "interband_onset_eV": null, "reflectance_percent": {"450 nm": 45, "550 nm": 53, "633 nm": 55, "650 nm": 55}, "permittivity_at_633_nm": {"ε1": -2.6, "ε2": 18}, "interband_ε2": {"0.5 eV": 50, "0.75 eV": 45, "1 eV": 36, "1.25 eV": 28, "1.5 eV": 23, "2 eV": 17, "3 eV": 10, "5 eV": 5.8}, "plasmonic_quality_−ε1/ε2_at_633_nm": 0.14, "colour_CIELAB": {"L*": 77, "a*": 1, "b*": 7, "C*": 7}, "sunlight_absorbed_by_an_opaque_piece_percent": 45, "daylight_through_a_10_nm_film_percent": 30, "width_of_hyperbolic_range_eV": 0.0, "absorption_of_a_small_sphere_in_water_um2_per_um3": {"400 to 700 nm": 20, "700 to 1350 nm": 5.5}, "mean_interband_ε2_from_800_to_2500_nm": 36}, "structure": {"cell": {"a": 19.136, "b": 5.131, "c": 6.701, "beta": 107.79}, "sites": [["Y", "4i", 0.0883, 0, 0.4397], ["Y", "4i", 0.1461, 0, 0.983], ["Y", "4i", 0.2854, 0, 0.6842], ["Y", "4i", 0.4804, 0, 0.2096], ["Ir", "2a", 0, 0, 0], ["In", "4i", 0.3211, 0, 0.2593]], "relaxed_in": "r²SCAN", "starting_structure": "a calculated one from the Alexandria database"}, "ground_state": {"method": "r²SCAN", "program": "dft", "energy_above_hull_meV_per_atom": 86, "magnetic_order": "none"}, "notes_on_the_results": {"notes": ["The free electrons' plasma energy is 1.69 eV (1.8 at 36° from a, 1.7 at 18° from c and 1.6 along b). The plasmon is given for light polarised in the direction in which the crystal conducts best. That polarisation's ε₁ first rises through zero at 0.18 eV, but with an ε₂ of 140 that is too damped to count as a plasmon. The lowest zero that is sharp, or has little loss, is the plasmon at 12.45 eV.", "For light polarised in the direction in which the crystal conducts best, the ε₂ of the transitions between bands is already over 1 at 0.3 eV, the lowest energy that is looked at, so no onset is given. A clear window, in which it stays under 1 just above the plasmon, is looked for only where the plasmon lies under 5 eV.", "The absorption of a small sphere of it in water has no strong, clear peak between 0.5 and 5 eV, but rises to 81 μm² per μm³ by 5 eV. The sphere's plasmon needs ε₁ near −3.5 and a small ε₂.", "From 0.73 eV to 1.88 eV, ε₁ is negative for one polarisation and positive for another, and that is the widest of several such stretches. But to count as hyperbolic it has to be larger in size than ε₂ in both, and no such range is 0.05 eV wide. Within that stretch it comes nearest at 1.52 eV, where ε is −7.7 + 24i at 26° from c and 4.0 + 20i at 44° from a."]}, "run_times": {"this_property": ["r²SCAN single point with independent-particle optics (11 atoms, 200 k-points, 100-point k-mesh for the optics, 197 bands, k·p interpolation between the k-points): 45 s on 16 vCPUs (AMD EPYC)."]}}